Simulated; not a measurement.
{"formula": "In3Se2", "space_group": "R-3m", "property": "phonon-limited electrical resistivity", "method": {"name": "Harmonic phonons and their coupling to the electrons by linear response in r²SCAN, without spin–orbit coupling, and then the Boltzmann equation, whose result our own script scales to the converged plasma energy", "program": "dft", "known_error": "In our tests it gave 0.35 to 1.6 times the measured resistivities of 37 compounds, and typically 0.85 times."}, "notes": ["The mesh of phonons stands for a supercell 13 Å wide. The electrons' smearing of 0.4 eV, with which the phonons were calculated, can hide a weak charge-density wave. For the sums over the Fermi surface, the phonons and their coupling were interpolated onto a much denser mesh.", "The resistivity that is given without an axis is the inverse of the conductivity's mean over directions, the mean free path is a mean too, and the plasma energy a root mean square.", "The wire is a square one along the best of three directions at right angles, whose walls scatter every electron diffusely. Wires in other directions may differ: in our two tests on cubic metals, they gave up to 7% more in NiAl, and about twice as much in ReO₃.", "In our tests on 20 superconductors, λ in r²SCAN was typically 1.5 times the value inferred from experiment."], "caution": "Some of these results are doubtful; see the notes after them.", "structure": {"cell": {"a": 4.075, "c": 27.478}, "sites": [["In", "3a", 0, 0, 0], ["In", "6c", 0, 0, 0.2048], ["Se", "6c", 0, 0, 0.4055]], "relaxed_in": "r²SCAN+rVV10", "starting_structure": "a calculated one from the Alexandria database"}, "values": {"resistivity_300K_microohm_cm": 43, "resistivity_by_axis_300K_microohm_cm": {"a": 42, "c": 45}, "resistivity_rise_300K_percent_per_K": 0.34, "resistivity_77K_microohm_cm": 9.0, "resistivity_of_8nm_wire_along_best_of_three_axes_300K_microohm_cm": 71, "current_weighted_mean_free_path_300K_nm": 7.3, "drude_lifetime_300K_fs": 8.8, "electronic_thermal_conductivity_by_wiedemann_franz_300K_W_per_m_K": 17, "plasma_energy_eV": 3.6, "plasma_energy_by_axis_eV": {"a": 3.7, "c": 3.5}, "root_mean_square_fermi_speed_1e6_m_per_s": 0.77, "states_of_both_spins_at_fermi_level_per_eV_per_atom": 0.23, "electron_phonon_coupling_lambda": 0.48, "transport_electron_phonon_coupling": 0.48, "phonon_energy_below_which_half_of_the_transport_coupling_lies_meV": 9.8, "phonon_energy_below_which_half_of_the_resistivity_at_77K_lies_meV": 8.6}, "ground_state": {"method": "r²SCAN+rVV10", "program": "dft", "energy_above_hull_meV_per_atom": 40, "magnetic_order": "none"}, "notes_on_the_results": {"notes": ["The values aren't for the structure given, but for the one to which it relaxes again in r²SCAN without dispersion forces, where its volume is 2.4% larger.", "In μΩ cm, the resistivity is 1207 times the transport coupling, λ_tr, over the square of the plasma energy in eV, times 0.98 for how fully 300 K excites the phonons, and times 0.98 for the rest: the current favours the states that scatter least, and the bands change within kT of the Fermi level. The rise with temperature and the value at 77 K are by Ziman's formula, which at 77 K lay 10 to 80% above the full Boltzmann equation in our tests.", "The mean free path isn't scaled to the converged plasma energy, and its convergence with the mesh for the Fermi surface wasn't checked. With an eighth of the points on the mesh for the Fermi surface, the resistivity comes out within 1%, and the wire's differs by under 1%. The full mesh's density of states is within 3% of the converged one. The phonons' own mesh wasn't refined. At q = (0, 0, 1.5) and q = (0.5, 0, 0.5) in the reciprocal axes of the cell that is given, where a distortion would double the primitive cell, the phonons are merely interpolated, so an instability there could be missed."]}, "run_times": {"this_property": ["r²SCAN single point (5 atoms, 100 k-points): 10 s on 4 vCPUs (AMD EPYC 7571).", "r²SCAN relaxation, 2 runs (5 atoms): 14 s (722 k-points, 5 steps) and 20 s (392 k-points, 6 steps) on 4 vCPUs.", "r²SCAN DFPT electron–phonon coupling with its ground state, Boltzmann resistivity and Eliashberg equations (5 atoms, 432 k-points, 16-point q-mesh, 3,456-point fine k- and q-mesh): 8.8 min on 60 vCPUs (Intel Xeon).", "Together these used 8.8 vCPU-hours."]}}